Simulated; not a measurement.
{"formula": "Na2BaOTe", "space_group": "P4/mmm", "property": "band gap", "method": {"name": "HSE06, without phonons or spin–orbit coupling, but for the values that name the coupling", "program": "dft", "known_error": "In our tests on 150 semiconductors to which it gave 1 to 4 eV, HSE06 missed the measured gap by 0.3 eV on average, and was up to about 1 eV too narrow in ionic ones."}, "notes": ["The change that spin–orbit coupling makes to the gap is from HSE06 made self-consistent with it.", "In our tests on 16 gaps under 4 eV, HSE06 with the coupling was 0.2 eV narrower than measured on average, and it can be 1 eV narrower in an ionic crystal."], "values": {"band_gap_eV": 2.51, "gap_type": "direct", "valence_top_at": "Γ", "conduction_bottom_at": "Γ", "least_direct_gap_eV": 2.51, "band_gap_with_spin_orbit_eV": 2.42, "least_direct_gap_with_spin_orbit_eV": 2.42}, "structure": {"cell": {"a": 4.9, "c": 5.147}, "sites": [["Na", "2e", 0, 0.5, 0.5], ["Ba", "1a", 0, 0, 0], ["O", "1b", 0, 0, 0.5], ["Te", "1c", 0.5, 0.5, 0]], "relaxed_in": "r²SCAN+rVV10", "starting_structure": "a calculated one from the Alexandria database"}, "ground_state": {"method": "r²SCAN+rVV10", "program": "dft", "energy_above_hull_meV_per_atom": 50, "band_gap_eV": 1.67, "band_gap_with_spin_orbit_eV": 1.66, "magnetic_order": "none"}, "run_times": {"this_property": ["HSE06 single point with band energies (5 atoms, 5×5×5 k-mesh, bands at 4 k-points): 6 s on 16 vCPUs (Intel Xeon).", "HSE06 single point (5 atoms, 32 k-points): 8 s on 16 vCPUs (Intel Xeon).", "HSE06+SOC single point (5 atoms, 32 k-points): 19 s on 16 vCPUs (Intel Xeon).", "Together these used 8.8 vCPU-minutes."]}}